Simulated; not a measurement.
{"material": "amorphous SiO₂/largely crystalline HfO₂ with an oxide layer of 75% Cs and 25% Pb", "family": "dipole layers between amorphous silica and largely crystalline hafnia", "design": {"dopant": "Cs", "codopant": "Pb", "share": 25}, "added_cations_1e14_per_cm2": {"Cs": 5.44, "Pb": 1.81}, "method": "Learned potentials made this structure. NEP89 quenched the two films, and PET-MAD relaxed them, and then, with every mass set to 25 u, melted the middle of the stack at 5000 K, held it at 3200 K for 4.5 ps, cooled it to 1400 K in 9 ps and then to 100 K, and relaxed it. r²SCAN at 500 eV (PAW, Γ point, dipole correction) then relaxed it for up to 12 steps, towards 0.12 eV/Å. Atoms tagged 0 stayed where the potentials put them, and those tagged 2 moved as one body. The undoped stacks' and crystalline oxides' values were calculated beforehand in the DFT code, with the same PAW files. A threshold shift is the vacuum step of a blank, which is the same stack with a layer of HfO₂, less this stack's.", "check_against_measurements": "This method missed its check: for six elements, differences between mean shifts were 0.32 V off, where 0.25 was allowed and predicting no change gives 0.44. That supports a large change's direction, and not its size. The other quantities are unchecked. No measured shift was compared for Cs. No measured shift was compared for Pb.", "limits": "There is no silicon channel, gate metal or fixed charge, and the layer was put at the interface by hand. The potentials have no explicit long-range electrostatics. PET-MAD's energies favour large dipoles more than r²SCAN's do, so it probably exaggerates differences between layers. The slab's free faces can set its gap. The melt's height is fixed by an assumed volume for each oxide, which the added thickness mostly repeats.", "note": "This is one small glass. Its step scatters from glass to glass by 0.6 to 1.2 V, depending on the layer, so only the mean of many is a prediction. A state's shares are as the DFT code divides it among the atoms, and another division would give other shares.", "zero_of_the_shifts": "The blank only adds HfO₂ to HfO₂, which should shift nothing, yet its vacuum step lies 0.26 ± 0.05 V from that of the stack with no layer, for an unknown cause. So the zero of these shifts is unsure by about that much, and those from the blank were mostly more negative than the measured ones.", "threshold_shift_of_all_cells_V": {"mean": -2.036, "standard_error": 0.105, "cells": 127, "mean_from_the_stack_with_no_layer": -1.767}, "r2SCAN": {"vacuum_step_hafnia_less_silica_eV": -0.309, "slab_gap_eV": 3.474, "highest_filled_state_shares": {"O": 0.95, "Si": 0.0, "Hf": 0.05, "Cs": 0.0, "Pb": 0.0}, "lowest_empty_state_shares": {"O": 0.39, "Si": 0.02, "Hf": 0.04, "Cs": 0.28, "Pb": 0.26}, "threshold_shift_V": -1.042, "largest_force_left_eV_per_angstrom": 0.058, "dopants": {"Cs": {"effective_coordination_number": 4.82, "oxygen_bond_angstrom": 3.027, "share_of_its_oxygens_on_Si": 0.48, "share_of_its_oxygens_on_Hf": 0.52}, "Pb": {"effective_coordination_number": 3.22, "oxygen_bond_angstrom": 2.271, "share_of_its_oxygens_on_Si": 0.29, "share_of_its_oxygens_on_Hf": 0.71}}, "Si_O_Si_bridges": 47, "oxygens_on_one_Si": 3, "O_O_bonds": 0}, "structure_from_the_learned_potentials": {"cell_angstrom": [10.5, 10.5, 30.0], "elements": "O O O O Si O O Si O Si O Si O O O O O Si Si O O Si Si Si O Si O O O Si O O O Si Si O O O Si O Si O O Si O Si O O Si O O O O O Si O O O O O O Si O Si Si O O O Si O O Si O O Hf O O O O O Hf O Hf Hf O O O Hf Hf O Hf Hf O O Hf Hf O O O O O O O O O Hf O O Hf Hf O O O O O O O Hf O O O Hf Hf Hf O Hf Hf O O O Hf O O O Hf O O O Hf O Hf O Hf O Cs O Cs O Pb O O Pb Cs Cs Cs Cs O", "tags": "1110101011001110101010100111111101010000011100000000000110011100111100011122121222121121222221111111221212212122121121211121112222122112211121221111111111111", "positions_angstrom": [[2.892, 5.693, 11.496], [7.789, 8.399, 9.61], [9.778, 2.626, 11.957], [5.884, 2.443, 5.503], [0.795, 2.735, 11.32], [0.564, 1.267, 5.418], [7.335, 1.786, 12.197], [8.22, 1.629, 8.303], [8.64, 6.006, 9.449], [3.984, 5.175, 10.415], [4.979, 0.571, 7.269], [3.121, 4.092, 7.686], [6.037, 0.309, 14.057], [0.576, 9.045, 9.885], [1.07, 6.498, 9.495], [8.508, 2.124, 5.264], [9.299, 8.906, 11.811], [9.2, 8.319, 5.881], [1.481, 8.001, 9.012], [8.0, 7.351, 5.275], [5.708, 1.251, 9.607], [5.835, 0.018, 8.522], [7.827, 8.513, 11.231], [1.862, 1.843, 8.781], [3.276, 1.653, 5.635], [4.42, 7.73, 9.071], [8.42, 2.089, 9.817], [3.285, 4.954, 9.003], [7.614, 6.943, 11.734], [1.118, 5.879, 11.046], [7.809, 4.266, 11.307], [9.998, 5.747, 11.691], [7.012, 6.582, 7.552], [8.527, 5.716, 11.052], [3.934, 6.487, 6.173], [2.996, 8.284, 9.597], [9.583, 1.3, 7.5], [5.411, 6.386, 5.479], [4.66, 1.943, 6.453], [0.157, 7.94, 5.231], [6.974, 6.236, 5.95], [1.114, 9.86, 12.505], [3.208, 1.82, 9.718], [8.308, 2.704, 11.295], [1.915, 0.639, 7.689], [9.534, 1.0, 5.897], [1.792, 3.168, 7.818], [2.84, 7.321, 5.314], [8.152, 7.243, 8.512], [7.395, 0.229, 8.115], [2.162, 9.77, 5.428], [4.149, 7.168, 7.615], [7.429, 4.682, 5.632], [3.195, 5.057, 6.398], [1.643, 8.293, 5.811], [4.831, 1.215, 11.891], [4.943, 6.531, 10.1], [9.048, 9.944, 5.63], [7.467, 2.858, 7.545], [6.756, 9.648, 11.736], [4.715, 3.704, 10.796], [6.278, 0.576, 12.531], [4.41, 3.12, 7.542], [1.981, 0.748, 6.044], [4.599, 2.044, 10.478], [0.744, 1.812, 9.947], [5.365, 9.058, 9.01], [1.127, 4.213, 10.785], [7.337, 3.072, 5.937], [9.196, 7.953, 7.484], [1.437, 8.235, 7.408], [0.419, 8.832, 11.501], [4.943, 3.815, 18.758], [0.555, 8.61, 20.992], [2.206, 0.56, 24.341], [0.453, 6.958, 24.765], [1.732, 2.248, 12.546], [2.209, 9.806, 22.756], [0.411, 8.291, 17.376], [5.706, 9.814, 22.753], [9.205, 0.561, 24.339], [5.706, 7.287, 22.954], [2.302, 10.024, 20.644], [5.706, 0.564, 24.337], [7.526, 5.97, 21.042], [9.447, 3.408, 19.006], [5.706, 2.037, 22.947], [5.765, 10.222, 20.521], [7.457, 8.4, 23.237], [7.456, 4.518, 24.71], [5.706, 5.813, 24.342], [0.457, 3.146, 23.239], [3.957, 4.517, 24.713], [0.478, 3.374, 21.119], [7.485, 7.384, 19.661], [1.328, 10.053, 17.459], [2.105, 6.184, 18.954], [0.389, 5.894, 20.776], [3.932, 5.932, 20.734], [0.384, 0.659, 20.589], [0.456, 4.516, 24.71], [9.206, 7.282, 22.944], [1.906, 10.375, 15.629], [7.459, 6.96, 24.764], [7.59, 0.62, 20.37], [7.457, 3.15, 23.236], [2.206, 7.279, 22.951], [5.922, 6.198, 19.137], [3.955, 8.398, 23.241], [0.505, 2.224, 19.298], [7.456, 9.768, 24.712], [0.454, 9.766, 24.707], [3.939, 0.732, 20.974], [2.206, 2.029, 22.949], [9.074, 8.77, 19.202], [3.992, 3.401, 21.126], [3.954, 6.959, 24.769], [3.934, 2.154, 19.473], [9.207, 2.032, 22.949], [7.37, 3.506, 21.029], [2.155, 3.459, 19.101], [2.134, 4.862, 20.647], [3.955, 3.15, 23.238], [4.097, 7.411, 19.312], [5.809, 8.72, 19.136], [0.341, 7.413, 19.267], [2.206, 5.81, 24.342], [5.705, 4.565, 22.755], [3.955, 1.709, 24.765], [3.957, 9.767, 24.714], [5.718, 4.73, 20.609], [7.455, 1.711, 24.762], [9.204, 9.81, 22.754], [7.433, 8.704, 21.193], [9.16, 10.044, 20.725], [9.207, 4.559, 22.753], [0.456, 1.707, 24.768], [2.383, 8.852, 18.971], [9.158, 4.67, 20.597], [3.922, 8.682, 21.052], [9.206, 5.812, 24.336], [10.462, 0.944, 17.762], [0.457, 8.395, 23.236], [2.208, 4.558, 22.758], [4.684, 9.552, 16.241], [1.164, 7.413, 11.89], [7.369, 4.219, 17.251], [9.102, 6.221, 18.988], [3.293, 5.018, 17.332], [2.348, 0.901, 18.871], [4.104, 6.992, 17.333], [0.563, 0.886, 13.956], [3.829, 8.553, 12.544], [10.392, 7.458, 14.659], [4.05, 3.275, 13.796], [7.791, 0.411, 17.293], [5.369, 0.939, 18.873]]}, "structure_after_r2SCAN": {"cell_angstrom": [10.5, 10.5, 30.0], "elements": "O O O O Si O O Si O Si O Si O O O O O Si Si O O Si Si Si O Si O O O Si O O O Si Si O O O Si O Si O O Si O Si O O Si O O O O O Si O O O O O O Si O Si Si O O O Si O O Si O O Hf O O O O O Hf O Hf Hf O O O Hf Hf O Hf Hf O O Hf Hf O O O O O O O O O Hf O O Hf Hf O O O O O O O Hf O O O Hf Hf Hf O Hf Hf O O O Hf O O O Hf O O O Hf O Hf O Hf O Cs O Cs O Pb O O Pb Cs Cs Cs Cs O", "tags": "1110101011001110101010100111111101010000011100000000000110011100111100011122121222121121222221111111221212212122121121211121112222122112211121221111111111111", "positions_angstrom": [[2.845, 5.709, 11.477], [7.78, 8.4, 9.597], [9.748, 2.724, 11.901], [5.884, 2.443, 5.503], [0.763, 2.788, 11.258], [0.564, 1.267, 5.418], [7.323, 1.822, 12.152], [8.22, 1.629, 8.303], [8.652, 6.016, 9.442], [3.962, 5.174, 10.428], [4.979, 0.571, 7.269], [3.121, 4.092, 7.686], [6.107, 0.354, 14.011], [0.552, 9.062, 9.844], [1.056, 6.513, 9.462], [8.508, 2.124, 5.264], [9.297, 8.948, 11.783], [9.2, 8.319, 5.881], [1.474, 8.014, 9.006], [8.0, 7.351, 5.275], [5.69, 1.255, 9.605], [5.835, 0.018, 8.522], [7.832, 8.535, 11.213], [1.862, 1.843, 8.781], [3.276, 1.653, 5.635], [4.409, 7.732, 9.078], [8.411, 2.113, 9.8], [3.29, 4.951, 9.001], [7.631, 6.969, 11.734], [1.112, 5.898, 11.014], [7.77, 4.309, 11.282], [9.996, 5.735, 11.679], [7.012, 6.582, 7.552], [8.526, 5.738, 11.042], [3.934, 6.487, 6.173], [2.986, 8.297, 9.595], [9.583, 1.3, 7.5], [5.411, 6.386, 5.479], [4.66, 1.943, 6.453], [0.157, 7.94, 5.231], [6.974, 6.236, 5.95], [1.14, 9.902, 12.425], [3.194, 1.82, 9.728], [8.277, 2.755, 11.259], [1.915, 0.639, 7.689], [9.534, 1.0, 5.897], [1.792, 3.168, 7.818], [2.84, 7.321, 5.314], [8.152, 7.243, 8.512], [7.395, 0.229, 8.115], [2.162, 9.77, 5.428], [4.149, 7.168, 7.615], [7.429, 4.682, 5.632], [3.195, 5.057, 6.398], [1.643, 8.293, 5.811], [4.821, 1.205, 11.882], [4.919, 6.535, 10.11], [9.048, 9.944, 5.63], [7.467, 2.858, 7.545], [6.755, 9.667, 11.698], [4.688, 3.706, 10.811], [6.29, 0.597, 12.479], [4.41, 3.12, 7.542], [1.981, 0.748, 6.044], [4.584, 2.056, 10.488], [0.717, 1.821, 9.916], [5.361, 9.055, 8.996], [1.109, 4.242, 10.695], [7.337, 3.072, 5.937], [9.196, 7.953, 7.484], [1.437, 8.235, 7.408], [0.418, 8.865, 11.464], [4.618, 4.302, 18.274], [0.231, 9.129, 20.543], [1.878, 1.074, 23.894], [0.126, 7.472, 24.319], [1.655, 2.29, 12.5], [1.881, 10.32, 22.31], [0.135, 8.827, 16.928], [5.379, 10.328, 22.307], [8.877, 1.075, 23.892], [5.378, 7.801, 22.508], [1.989, 10.538, 20.226], [5.378, 1.078, 23.891], [7.216, 6.481, 20.594], [9.123, 3.921, 18.52], [5.378, 2.551, 22.501], [5.446, 10.72, 20.094], [7.129, 8.914, 22.79], [7.129, 5.032, 24.264], [5.378, 6.327, 23.895], [0.13, 3.66, 22.792], [3.629, 5.031, 24.267], [0.146, 3.888, 20.655], [7.156, 7.89, 19.227], [1.096, 10.566, 17.061], [1.777, 6.69, 18.515], [0.046, 6.415, 20.321], [3.594, 6.427, 20.298], [0.032, 1.168, 20.097], [0.128, 5.03, 24.264], [8.879, 7.796, 22.498], [1.906, 10.932, 15.328], [7.131, 7.474, 24.317], [7.262, 1.13, 19.929], [7.129, 3.664, 22.79], [1.878, 7.793, 22.504], [5.595, 6.69, 18.707], [3.627, 8.912, 22.794], [0.188, 2.748, 18.829], [7.129, 10.282, 24.265], [0.127, 10.28, 24.261], [3.627, 1.243, 20.561], [1.878, 2.543, 22.503], [8.752, 9.273, 18.753], [3.684, 3.91, 20.673], [3.626, 7.473, 24.322], [3.619, 2.648, 19.045], [8.879, 2.546, 22.503], [7.045, 4.014, 20.56], [1.842, 3.971, 18.652], [1.788, 5.368, 20.208], [3.628, 3.664, 22.792], [3.756, 7.888, 18.898], [5.476, 9.201, 18.726], [-0.002, 7.934, 18.835], [1.878, 6.324, 23.896], [5.378, 5.079, 22.309], [3.628, 2.223, 24.318], [3.63, 10.281, 24.268], [5.398, 5.223, 20.166], [7.127, 2.225, 24.316], [8.876, 10.324, 22.307], [7.11, 9.218, 20.745], [8.824, 10.552, 20.285], [8.879, 5.073, 22.306], [0.128, 2.221, 24.322], [2.091, 9.356, 18.549], [8.826, 5.169, 20.137], [3.594, 9.183, 20.614], [8.878, 6.326, 23.89], [10.248, 1.502, 17.232], [0.129, 8.909, 22.79], [1.88, 5.072, 22.311], [4.53, 9.974, 16.098], [1.127, 7.434, 11.851], [7.049, 4.941, 16.741], [8.771, 6.724, 18.508], [2.944, 5.489, 16.904], [2.042, 1.404, 18.478], [3.786, 7.448, 16.899], [0.345, 0.937, 13.76], [3.769, 8.534, 12.654], [10.142, 7.321, 14.577], [3.839, 2.719, 14.182], [7.544, 1.127, 16.848], [5.028, 1.413, 18.432]]}, "run_times": ["melt and quench of 2 cells with the learned potential PET-MAD, 64 runs (157 atoms): 2,016 to 4,639 s each on 4 vCPUs (AMD EPYC, Intel Xeon).", "r²SCAN relaxation, 127 runs (157 atoms): 111 to 1,214 s each on 16 vCPUs (AMD EPYC, Intel Xeon).", "HSE06 single point, 4 runs (157 atoms): 427 to 659 s each on 16 vCPUs (AMD EPYC)."]}